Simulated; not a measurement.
{"formula": "NbSb3O8", "space_group": "Pc", "property": "band gap under pressure", "method": {"name": "r²SCAN, from cells of slightly less and more volume with the shape and atoms relaxed, at 0 K", "program": "dft", "known_error": "In our tests of r²SCAN on nine mostly stiff crystals without moments, the gap's dE/d ln V was on average 1.0 eV from the measured one and its dE/dP 7 meV per GPa, though a soft crystal's error per GPa can be many times that."}, "notes": ["The slopes leave out spin–orbit coupling, which can change them.", "The remaining notes are on the crystal's structure and ground state.", "The gap in r²SCAN is typically 20 to 30% too narrow, by our tests."], "caution": "Some of these results are doubtful; see the notes after them.", "values": {"gap_slope_with_pressure_meV_per_GPa": null, "gap_slope_with_log_volume_eV": null, "least_direct_gap_slope_with_log_volume_eV": null, "hydrostatic_bulk_modulus_GPa": 90.3}, "structure": {"cell": {"a": 4.893, "b": 5.511, "c": 12.837, "beta": 112.31}, "sites": [["Nb", "2a", 0, 0.1232, 0], ["Sb", "2a", 0.2885, 0.2167, 0.7496], ["Sb", "2a", 0.5149, 0.3792, 0.5067], ["Sb", "2a", 0.7061, 0.2745, 0.2558], ["O", "2a", 0.1741, 0.3951, 0.9601], ["O", "2a", 0.2442, 0.1072, 0.4571], ["O", "2a", 0.3276, 0.0998, 0.1641], ["O", "2a", 0.4995, 0.3991, 0.6649], ["O", "2a", 0.5128, 0.4291, 0.3523], ["O", "2a", 0.6865, 0.0697, 0.8525], ["O", "2a", 0.7651, 0.3306, 0.0603], ["O", "2a", 0.8597, 0.1683, 0.5649]], "relaxed_in": "r²SCAN", "starting_structure": "a calculated one from the Materials Project"}, "ground_state": {"method": "r²SCAN", "program": "dft", "energy_above_hull_meV_per_atom": 3, "band_gap_eV": 2.46, "band_gap_with_spin_orbit_eV": 2.45, "magnetic_order": "none"}, "notes_on_the_results": {"notes": ["With 2% less and more volume (steps of 0.02 in ln V), and the shape and atoms relaxed, the pressure changes by +1.90 and −1.71 GPa, which is a bulk modulus of 90.3 GPa. Each 1% of volume changes a by 0.40%, b by 0.28% and c by 0.35%, and the angles too.", "The r²SCAN gap changes by −8 meV when squeezed and by −7 meV when stretched. Those make no single slope. The squeezed side alone gives a dE/d ln V of 0.40 eV and the stretched side −0.33, and neither counts as a result.", "The least direct gap changes by +8 meV when squeezed and by −19 meV when stretched. Those make no single slope. The squeezed side alone gives a dE/d ln V of −0.41 eV and the stretched side −0.97, and neither counts as a result.", "The remaining notes are on the crystal's structure and ground state.", "Learned potentials relaxed some other structures of this formula and put them higher, and DFT didn't calculate them, so one may still be lower."]}, "run_times": {"this_property": ["r²SCAN relaxation in a fixed cell, 7 runs (24 atoms, 120 k-points): from 40 s (5 steps) to 76 s (6 steps) on 16 vCPUs (AMD EPYC), summing to 6.6 min.", "r²SCAN single point with band energies, 3 runs (24 atoms, bands at 41 k-points): from 12 s to 13 s (both of those: 32 k-points) on 16 vCPUs (AMD EPYC), summing to 37 s.", "Together these used 1.9 vCPU-hours."]}}